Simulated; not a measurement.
{"formula": "EuRh3C", "space_group": "Pm-3m", "property": "electric field gradients and quadrupole couplings", "method": {"name": "r²SCAN", "program": "dft", "known_error": "In our tests on 74 crystals, none a known magnet or with a U, 83 quadrupole couplings lay typically 10% from the measured ones, but small ones can be far off, and in four salts with nearly degenerate d orbitals Fe's Mössbauer splittings were mostly 1.6 to 3 times too large."}, "notes": ["Spin–orbit coupling is left out, which can move the gradients at and beside Eu. In our tests it moved some heavy elements' by next to nothing, and Bi's in Bi₂Se₃ by over half.", "The gradients are those of the magnetic state, whose order, uneven filling of the orbitals or slight distortion can give a site a gradient or an asymmetry that the structure's symmetry forbids.", "The remaining notes are on the crystal's structure and ground state.", "r²SCAN puts Eu's filled 4f levels too high, which narrows the gap of a compound of divalent Eu or closes it, and its volume can be 5% too small. It also binds trivalent Eu too weakly, by about 0.6 eV for each Eu atom beyond its usual error, in our test against measurement.", "r²SCAN can choose the wrong magnetic order in a metal."], "caution": "Some of these results are doubtful; see the notes after them.", "structure": {"cell": {"a": 4.184}, "sites": [["Eu", "1a", 0, 0, 0], ["Rh", "3c", 0, 0.5, 0.5], ["C", "1b", 0.5, 0.5, 0.5]], "relaxed_in": "r²SCAN", "starting_structure": "a calculated one from the Materials Project"}, "values": {"sites": null}, "ground_state": {"method": "r²SCAN", "program": "dft", "energy_above_hull_meV_per_atom": 24, "magnetic_order": "antiferromagnetic"}, "notes_on_the_results": {"notes": ["The gradients are for atoms at rest. Vzz is the tensor's principal value of largest size, in 10²¹ V/m², and η its asymmetry. None is given as a value, since a gradient at Rh didn't settle.", "The gradient at Rh didn't settle, since its Vzz of about +0.55 changes by 0.41 on a coarser mesh of k-points.", "Vzz at other sites: Eu +0.17, C −0.01. Vzz at Eu is unsure, since the f shell isn't half full, and this calculation can't be relied on for which of its orbitals are filled.", "At another element's site that isn't called unsure, a coarser mesh of k-points may change the gradient by up to a quarter, or by 0.04 × 10²¹ V/m² where it is small."]}, "run_times": {"this_property": ["r²SCAN single point with electric field gradients, 2 runs (10 atoms, spin-polarised): 92 s (1,296 k-points) and 2.4 min (2,600 k-points) on 16 vCPUs (AMD EPYC)."]}}